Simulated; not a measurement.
{"formula": "Sr3NiOs2O9", "space_group": "P-3m1", "property": "magnetic ground state among collinear orders", "method": {"name": "r²SCAN+U (U = 2.4 eV on Ni)", "program": "dft", "known_error": "On oxides and halides with a U in our tests, it told rightly whether a magnet has a net moment or is an antiferromagnet in 158 of 184, missed measured ordered moments by 0.3 μB on average, and gave an order to 10 of 11 that really have none. Its competing phases and elements may have used any of our builds. Put on one zero, their energies agreed within 0.13 meV per atom in nine of ten, but about one magnetic run in fifty ended in another state."}, "notes": ["The moments are spins alone, and a site's is that within a sphere whose radius is about 0.4 of its atom's shortest bond. That holds only a third to three quarters of a 4d or 5d ion's spin.", "A label such as O2 counts that element's sites, in the structure's order.", "The values with spin–orbit coupling rest on a further run, with no atom moved and the spins started along c. All the others leave it out.", "With spin–orbit coupling a gap in r²SCAN+U is usually too narrow, so it needn't be nearer the real one than the gap without.", "The magnetic orders were compared without spin–orbit coupling, which is strong on Os, and can change which is lowest."], "caution": "Some of these results are doubtful; see the notes after them.", "structure": {"cell": {"a": 5.576, "c": 6.844}, "sites": [["Sr", "1a", 0, 0, 0], ["Sr", "2d", "1/3", "2/3", 0.348], ["Ni", "1b", 0, 0, 0.5], ["Os", "2d", "1/3", "2/3", 0.8331], ["O", "3e", 0.5, 0, 0], ["O", "6i", 0.1708, 0.8292, 0.6729]], "relaxed_in": "r²SCAN+U (U = 2.4 eV on Ni)", "starting_structure": "a calculated one from the Alexandria database"}, "values": {"magnetic_order": "antiferromagnetic", "kind_of_order_is_decided_in_this_method": true, "net_moment_μB_per_formula_unit": 0.0, "site_moments_μB": {"Ni": [1.73, -1.73], "Os": [1.17, -1.17], "O2": [0.17, -0.17]}, "with_spin_orbit": {"sizes_of_spin_moments_μB": {"Ni": 1.73, "Os": 1.13, "O": {"from": 0.0, "to": 0.16}}}, "without_it_on_the_same_k_points": {"sizes_of_spin_moments_μB": {"Ni": 1.73, "Os": 1.17, "O": {"from": 0.0, "to": 0.17}}}, "list_of_orders": [{"order": "the ground state's order (spins opposed in none of the Ni–Os pairs at 3.93 Å and all of the Os–Os pairs at 4.01 Å)", "energy_meV_per_magnetic_atom": -141}, {"order": "spins opposed in half of the Ni–Os pairs at 3.93 Å and all of the Os–Os pairs at 4.01 Å", "energy_meV_per_magnetic_atom": -133}, {"order": "spins opposed in 1/3 of the Ni–Os pairs at 3.93 Å and 2/3 of the Os–Os pairs at 4.01 Å", "energy_meV_per_magnetic_atom": -100}, {"order": "spins opposed in all of the Ni–Os pairs at 3.93 Å and all of the Os–Os pairs at 4.01 Å", "energy_meV_per_magnetic_atom": -94}, {"order": "parallel spins", "energy_meV_per_magnetic_atom": 0}, {"order": "Ni opposed to Os (spins opposed in all of the Ni–Os pairs at 3.93 Å and none of the Os–Os pairs at 4.01 Å)", "energy_meV_per_magnetic_atom": 63}]}, "ground_state": {"method": "r²SCAN+U", "program": "dft", "energy_above_hull_meV_per_atom": 0}, "notes_on_the_results": {"notes": ["By their coarse meshes of k-points, the list's energies can be several meV off.", "Spins are opposed in all of the Os–Os pairs at 3.95 Å and in none of the Ni–Ni pairs at 5.58 Å. The spins form (001) layers 2.3 Å apart, three up and three down. The pairs that O bridges at over 140° are Ni–O–Os at 3.94 Å (179°), all parallel; and Os–O–Os at 3.95 Å (180°), all opposed.", "This is the lowest state found from 11 collinear starts. The list's distances and energies, per Ni or Os atom, are from rougher runs with fewer k-points, on the structure relaxed from parallel spins. With the two compared states relaxed and with the full k-points, this state lies 163 meV per Ni or Os atom below parallel spins. The list leaves out further states, from −87 up.", "The ground state's band edges weren't searched for again with spin–orbit coupling, so its gap with that may be too wide.", "The crystal has moments on Os, which has no U, and in our tests on such compounds the gap in r²SCAN+U was typically a third of HSE06's."]}}